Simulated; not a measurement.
{"formula": "V3SbO9", "space_group": "Cc", "property": "relaxed structure and formation energy", "method": {"name": "r²SCAN", "program": "dft", "known_error": "On oxides and halides in our tests, it missed measured formation enthalpies by 0.07 eV per atom and volumes by 1% on average. Its competing phases and elements may have used any of our builds. Put on one zero, their energies agreed within 0.13 meV per atom in nine of ten, but about one magnetic run in fifty ended in another state."}, "notes": ["A learned potential took the relaxation's first steps, and DFT finished it. No distortion of lower symmetry was looked for, except any that an order of spins or orbitals brings, so the crystal may be unstable against one.", "The values with spin–orbit coupling rest on a further run, with no atom moved. All the others leave it out.", "The hull is built from a list of measured and predicted phases of these elements, in the same method. Most of those were relaxed by a learned potential and then loosely by DFT, which in a few left the potential's cell as it was.", "In our tests the cohesive energies of 22 transition metals missed by 0.4 eV per atom on average, and a compound carries its elements' errors in proportion.", "A label such as V1 counts that element's sites, in the structure's order.", "The formation energy is relative to bcc V, rhombohedral Sb and O₂ molecules.", "Our list of phases has no other structure of this formula, so none was compared.", "In our tests on thirteen oxides of pentavalent V, the gap in r²SCAN was from 13% narrower than the measured one to 30% wider, and more often wider."], "caution": "Some of these results are doubtful; see the notes after them.", "structure": {"cell": {"a": 14.661, "b": 7.745, "c": 10.191, "beta": 130.83}, "sites": [["V", "4a", 0, 0.0581, 0], ["V", "4a", 0.0904, 0.4135, 0.9151], ["V", "4a", 0.3725, 0.1538, 0.5617], ["Sb", "4a", 0.2436, 0.2701, 0.7415], ["O", "4a", 0.0696, 0.2001, 0.9532], ["O", "4a", 0.085, 0.1163, 0.6088], ["O", "4a", 0.1227, 0.4495, 0.5726], ["O", "4a", 0.1984, 0.4144, 0.9106], ["O", "4a", 0.2599, 0.2063, 0.5642], ["O", "4a", 0.3139, 0.0893, 0.3719], ["O", "4a", 0.37, 0.4922, 0.8175], ["O", "4a", 0.4702, 0.3314, 0.6209], ["O", "4a", 0.4586, -0.0175, 0.7109]], "relaxed_in": "r²SCAN", "before_relaxation": {"source": "a calculated one from the Alexandria database", "space_group": "Cc", "cell": {"a": 15.207, "b": 7.662, "c": 10.833, "beta": 127.28}, "sites": [["V", "4a", 0, 0.0464, 0], ["V", "4a", 0.1007, 0.4168, 0.9323], ["V", "4a", 0.3859, 0.1438, 0.591], ["Sb", "4a", 0.2441, 0.2633, 0.7441], ["O", "4a", 0.0609, 0.2019, 0.9482], ["O", "4a", 0.0953, 0.1079, 0.621], ["O", "4a", 0.1468, 0.4608, 0.597], ["O", "4a", 0.1988, 0.3997, 0.9102], ["O", "4a", 0.2709, 0.1863, 0.586], ["O", "4a", 0.3468, 0.0291, 0.4375], ["O", "4a", 0.3899, 0.4511, 0.8391], ["O", "4a", 0.4537, 0.341, 0.5967], ["O", "4a", 0.4837, 0.021, 0.7646]]}}, "values": {"formation_energy_eV_per_atom": -2.268, "energy_above_hull_meV_per_atom": 32, "cohesive_energy_eV_per_atom": 5.51, "band_gap_eV": 2.15, "gap_is_direct": false, "least_direct_gap_eV": 2.17, "density_g_per_cm3": 3.17, "volume_Å3_per_atom": 16.84, "magnetic_order": "none", "formation_energy_with_spin_orbit_eV_per_atom": -2.265, "band_gap_with_spin_orbit_eV": 2.14, "least_direct_gap_with_spin_orbit_eV": 2.16, "dimensions_of_bonding": 3, "is_polar": true, "nearest_neighbours_Å": {"V–O": 1.6, "Sb–O": 2.01}, "neighbours": {"V1, V2 and V3": "4 O at 1.60 to 1.78 Å [VO₄ tetrahedron, uneven bonds]", "Sb": "5 O at 2.01 to 2.48 Å [1 more O at 2.96 Å]", "O1, O8 and O9": "2 V at 1.76 to 1.78 Å (130 to 149° apart)", "O2, O3 and O5": "1 V at 1.67 to 1.72 Å and 1 Sb at 2.01 to 2.13 Å (V–O–Sb 138 to 155°)", "O4 and O7": "1 V at 1.61 to 1.65 Å and 1 Sb at 2.26 to 2.48 Å (V–O–Sb 135 to 137°)", "O6": "1 V at 1.60 Å"}, "shortest_distances_of_other_pairs_Å": {"V–V": 3.23, "V–Sb": 3.5}, "lowest_mixture_of_other_formulas": [{"formula": "V7Sb3O24", "space_group": "R3", "share_of_atoms": 0.523, "formation_energy_eV_per_atom": -2.216, "structure_is_by_analogy": true}, {"formula": "V6O13", "space_group": "C2/m", "share_of_atoms": 0.292, "formation_energy_eV_per_atom": -2.591, "structure_is_from": "the Materials Project"}, {"formula": "VSbO4", "space_group": "I4_1md", "share_of_atoms": 0.185, "formation_energy_eV_per_atom": -2.078, "structure_is_from": "the Materials Project"}], "energy_above_that_mixture_meV_per_atom": 32}, "notes_on_the_results": {"notes": ["The crystal's relaxation moved far from the starting structure.", "Through their 4 O, V1 and V2 each share corners with 2 V (V–O–V 130 to 149°) and 2 Sb. Through its 4 O, V3 shares corners with 2 V (V–O–V 130 to 149°) and 1 Sb. Through its 5 O, Sb shares corners with 5 V.", "No moments survive from a start with parallel spins.", "The band gap is indirect, from a point near k = (0, 0.16, 0) to the zone-boundary point k = (1, 0, 0). The least direct gap lies at the zone-boundary point k = (1, 0, 0). Here k is in the reciprocal axes of the conventional cell."]}, "run_times": {"relaxation_and_ground_state": ["The learned potential PET-OMat, first guess at the structure, which DFT may not use (26 atoms): 11 s on 4 vCPUs (Intel Xeon).", "r²SCAN single point, 2 runs (26 atoms): 15 s (24 k-points, spin-polarised) and 21 s (96 k-points) on 16 vCPUs (AMD EPYC).", "r²SCAN single point (26 atoms, 16 k-points): 17 s on 4 vCPUs (AMD EPYC).", "r²SCAN relaxation, 2 runs (26 atoms, 24 k-points): 11 s (2 steps) and 25 s (10 steps) on 16 vCPUs (AMD EPYC).", "r²SCAN single point with band energies, 3 runs (26 atoms, 24 k-points): from 9 s (bands at 17 k-points) to 25 s (bands at 76 k-points) on 16 vCPUs (AMD EPYC), summing to 49 s.", "r²SCAN+SOC single point with band energies (26 atoms, 16 k-points, bands at 12 k-points): 28 s on 16 vCPUs (AMD EPYC).", "Together these used 42 vCPU-minutes."]}}